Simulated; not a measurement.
{"formula": "HgAl2S4", "space_group": "Fd-3m", "property": "electronic permittivity and Born charges", "method": {"name": "HSE06 perturbation theory, with the ions held, on the structure from r²SCAN", "program": "dft", "known_error": "In our tests of HSE06 on 19 crystals without moments, the electronic permittivity was typically 2% from the measured one, and at worst 35% too low."}, "notes": ["The indices and the reflectance, at normal incidence, hold well below the gap and above the vibrations, and the polarisability is by Clausius and Mossotti's relation.", "Tensors have x along a and y in the plane of a and b, and a Born tensor is that of the atom at its site's listed position, with a row for each direction of the field.", "The structure's stability wasn't tested in HSE06.", "The values leave out spin–orbit coupling.", "The remaining notes are on the crystal's structure and ground state.", "A real form can lie above another if it is made at high pressure or temperature. DFT can also misrank two forms, as r²SCAN puts rutile above anatase, and hcp Co above bcc.", "The gap in r²SCAN is typically 20 to 30% too narrow, by our tests."], "caution": "The crystal's structure or ground state is in some doubt; see the notes after the results.", "structure": {"origin_choice": 2, "cell": {"a": 10.318}, "sites": [["Hg", "8a", 0.125, 0.125, 0.125], ["Al", "16d", 0.5, 0.5, 0.5], ["S", "32e", 0.265, 0.265, 0.265]], "relaxed_in": "r²SCAN", "starting_structure": "a calculated one from the Materials Project"}, "values": {"electronic_permittivity": 6.44, "refractive_index": 2.54, "principal_refractive_indices": [2.538, 2.538, 2.538], "birefringence": 0.0, "reflectance_below_the_gap": 0.189, "electronic_polarisability_Å3_per_formula_unit": 21.1, "electronic_permittivity_tensor": [[6.44, 0, 0], [0, 6.44, 0], [0, 0, 6.44]], "born_charges_e": [{"site": "Hg", "mean": 2.61}, {"site": "Al", "mean": 3.21, "tensor": [[3.21, 0.28, 0.28], [0.28, 3.21, 0.28], [0.28, 0.28, 3.21]]}, {"site": "S", "mean": -2.26, "tensor": [[-2.26, -0.24, -0.24], [-0.24, -2.26, -0.24], [-0.24, -0.24, -2.26]]}]}, "ground_state": {"method": "r²SCAN", "program": "dft", "energy_above_hull_meV_per_atom": 19, "magnetic_order": "none"}, "notes_on_the_results": {"notes": ["The remaining notes are on the crystal's structure and ground state.", "The crystal lies 19 meV per atom above another structure of this formula, a measured one (COD 1537365) in space group I-4."]}, "run_times": {"this_property": ["HSE06 single point (14 atoms, 16 k-points): 5 s on 16 vCPUs (AMD EPYC).", "HSE06 DFPT permittivity and Born charges with their ground state (14 atoms, 16 k-points, 144-point k-mesh for the field's response in a reduced basis, 1,152-point k-mesh for the sum of the electric susceptibility, 2×2×2 k-mesh for the exact exchange in that response): 11 min on 16 vCPUs (AMD EPYC).", "Together these used 2.9 vCPU-hours."]}}